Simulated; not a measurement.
{"formula": "Hf2Pd2Ag2InAl", "space_group": "P-4m2", "property": "relaxed structure and formation energy", "method": {"name": "r²SCAN", "program": "dft", "known_error": "On alloys and other crystals with few anions or none in our tests, it missed measured formation enthalpies by 0.05 eV per atom and volumes by 1.5% on average. Its competing phases and elements may have used any of our builds. Put on one zero, their energies agreed within 0.13 meV per atom in nine of ten, but about one magnetic run in fifty ended in another state."}, "notes": ["A learned potential took the relaxation's first steps, and DFT finished it. No distortion of lower symmetry was looked for, except any that an order of spins or orbitals brings, so the crystal may be unstable against one.", "The values with spin–orbit coupling rest on a further run, with no atom moved. All the others leave it out.", "The hull is built from a list of measured and predicted phases of these elements, in the same method. Most of those were relaxed by a learned potential and then loosely by DFT, which in a few left the potential's cell as it was.", "In our tests the cohesive energies of 22 transition metals missed by 0.4 eV per atom on average, and a compound carries its elements' errors in proportion.", "The states at the Fermi level are averaged over about 0.1 eV.", "A label such as Hf1 counts that element's sites, in the structure's order.", "Our list of phases has no other structure of this formula, so none was compared."], "structure": {"cell": {"a": 4.584, "c": 6.678}, "sites": [["Hf", "1a", 0, 0, 0], ["Hf", "1c", 0.5, 0.5, 0.5], ["Pd", "2g", 0, 0.5, 0.2675], ["Ag", "2g", 0, 0.5, 0.7395], ["In", "1b", 0.5, 0.5, 0], ["Al", "1d", 0, 0, 0.5]], "relaxed_in": "r²SCAN", "before_relaxation": {"source": "a calculated one from the Open Quantum Materials Database", "space_group": "P-4m2", "cell": {"a": 4.638, "c": 6.596}, "sites": [["Hf", "1a", 0, 0, 0], ["Hf", "1c", 0.5, 0.5, 0.5], ["Pd", "2g", 0, 0.5, 0.2676], ["Ag", "2g", 0, 0.5, 0.7386], ["In", "1b", 0.5, 0.5, 0], ["Al", "1d", 0, 0, 0.5]]}}, "values": {"formation_energy_eV_per_atom": -0.445, "energy_above_hull_meV_per_atom": 73, "cohesive_energy_eV_per_atom": 4.53, "band_gap_eV": 0.0, "states_at_fermi_level_per_eV_per_atom": 0.36, "unenhanced_sommerfeld_coefficient_mJ_per_K2_per_mol_of_atoms": 0.84, "density_g_per_cm3": 10.98, "volume_Å3_per_atom": 17.54, "magnetic_order": "none", "formation_energy_with_spin_orbit_eV_per_atom": -0.444, "band_gap_with_spin_orbit_eV": 0.0, "states_at_fermi_level_with_spin_orbit_per_eV_per_atom": 0.37, "dimensions_of_bonding": 3, "is_polar": false, "nearest_neighbours_Å": {"Hf–Pd": 2.77, "Pd–Al": 2.77, "Hf–Ag": 2.79, "Ag–In": 2.88}, "neighbours": {"Hf1": "4 Ag at 2.88 Å, 4 Pd at 2.91 Å, 4 In at 3.24 Å and 2 Al at 3.34 Å", "Hf2": "4 Pd at 2.77 Å, 4 Ag at 2.79 Å, 4 Al at 3.24 Å and 2 In at 3.34 Å", "Pd": "4 Hf (2 at 2.77 and 2 at 2.91 Å), 2 Al at 2.77 Å, 2 In at 2.91 Å and 5 Ag (1 at 3.15 and 4 at 3.24 Å)", "Ag": "4 Hf (2 at 2.79 and 2 at 2.88 Å), 2 Al at 2.79 Å, 2 In at 2.88 Å and 5 Pd (1 at 3.15 and 4 at 3.24 Å)", "In": "4 Ag at 2.88 Å, 4 Pd at 2.91 Å and 6 Hf (4 at 3.24 and 2 at 3.34 Å)", "Al": "4 Pd at 2.77 Å, 4 Ag at 2.79 Å and 6 Hf (4 at 3.24 and 2 at 3.34 Å)"}, "lowest_mixture_of_other_formulas": [{"formula": "HfPdAl", "space_group": "P-62c", "share_of_atoms": 0.375, "formation_energy_eV_per_atom": -0.77, "structure_is_by_analogy": true}, {"formula": "Ag7In", "space_group": "Fm-3m", "share_of_atoms": 0.286, "formation_energy_eV_per_atom": -0.032, "structure_is_from": "Alexandria"}, {"formula": "Hf2Pd2In", "space_group": "P4_2/mnm", "share_of_atoms": 0.179, "formation_energy_eV_per_atom": -0.685, "structure_is_from": "the Materials Project"}, {"formula": "HfPdIn", "space_group": "P-62c", "share_of_atoms": 0.161, "formation_energy_eV_per_atom": -0.609, "structure_is_by_analogy": true}], "energy_above_that_mixture_meV_per_atom": 73}, "notes_on_the_results": {"notes": ["The formation energy is relative to hcp Hf, fcc Pd (ferromagnetic in r²SCAN, unlike the real metal; the moments lower that metal by about 10 meV per Pd atom), fcc Ag, tetragonal In and fcc Al.", "No lower state came from starting with parallel or opposed spins."]}, "run_times": {"relaxation_and_ground_state": ["The learned potential PET-MAD, first guess at the structure, which DFT may not use (8 atoms): 10 s on 4 vCPUs (AMD EPYC).", "r²SCAN single point, 10 runs: from 10 s (8 atoms, 216 k-points, light settings) to 38 s (16 atoms, 128 k-points, spin-polarised, light settings) on 4 vCPUs, summing to 3.5 min.", "r²SCAN single point (16 atoms, 108 k-points, spin-polarised, light settings): 17 s on 16 vCPUs (AMD EPYC).", "r²SCAN relaxation (8 atoms, 256 k-points, 5 steps): 36 s on 4 vCPUs (Intel Xeon).", "r²SCAN relaxation (8 atoms, 640 k-points, 4 steps): 13 s on 16 vCPUs (AMD EPYC).", "r²SCAN single point with band energies (8 atoms, 288 k-points, bands at 157 k-points): 31 s on 4 vCPUs (AMD EPYC).", "r²SCAN single point with density of states (8 atoms, 245 k-points, 1,960-point k-mesh for the density of states): 28 s on 4 vCPUs (Intel Xeon).", "r²SCAN+SOC single point with density of states (8 atoms, 245 k-points, 1,960-point k-mesh for the density of states): 28 s on 16 vCPUs (AMD EPYC).", "Together these used 37 vCPU-minutes."]}}